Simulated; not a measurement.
{"formula": "Fe2BP3O12", "space_group": "P6_3/m", "property": "the band gap in LAK, TASK, mTASK or HLE17, semilocal stand-ins for a hybrid", "method": {"name": "a meta-GGA made for gaps, starting from the crystal as relaxed in r²SCAN+U (U = 2.5 eV on Fe)", "program": "VASP 6.6.1", "settings": {"functional": "TASK"}, "run_in": "TASK", "in_general": "Each meta-GGA is self-consistent on the ground state's structure and magnetic order, without spin–orbit coupling. Against measured gaps, our mean signed errors for s–p semiconductors and for insulators over 4.5 eV were: TASK +0.1 and −0.5 eV, mTASK +0.4 and +0.5, LAK −0.2 and −2.4, HLE17 −0.3 and −1.7, and r²SCAN −0.6 and −2.5. All were low for oxides with empty d shells, and TASK averaged −0.7 in oxides and fluorides. VASP gives the levels, and our own scripts find the band edges. Any check in GPAW calls Libxc through a wrapper of our own for LAK and HLE17, and makes some of its PAW files afresh."}, "values": {"band_gap_in_TASK_in_eV": 2.93, "excess_of_the_least_direct_gap_over_the_band_gap_in_TASK_in_eV": 0.03}, "structure": {"cell": {"a": 8.037, "c": 7.44}, "sites": [["Fe", "4f", "1/3", "2/3", 0.0485], ["B", "2a", 0, 0, 0.25], ["P", "6h", 0.3601, 0.0452, 0.25], ["O", "6h", 0.0577, 0.1903, 0.25], ["O", "6h", 0.1251, 0.5219, 0.25], ["O", "12i", 0.1629, 0.7298, 0.5798]], "relaxed_in": "r²SCAN+U (U = 2.5 eV on Fe)", "starting_structure": "a measured one from the Crystallography Open Database"}, "notes_on_the_results": {"notes": ["Band gap in TASK, by VASP, on the structure and in the magnetic order that r²SCAN+U gave: 2.93 eV, indirect, from L to Γ. The least direct gap is 2.96 eV, at A.", "Band gap in r²SCAN+U itself, by our DFT code in the ground state: 2.99 eV, indirect, from L to Γ.", "Moments within atomic spheres in TASK: Fe 4.06 μB (r²SCAN+U has 4.02)."]}, "run_times": {"this_calculation": ["VASP, TASK ground state and band-edge search, including its r²SCAN start (36 atoms, 3×3×3 k-mesh, spin-polarised): 53 min on 16 vCPUs (AMD EPYC)."]}}